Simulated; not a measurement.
{"formula": "LaCdTl", "space_group": "P6_3/mmc", "property": "magnetic ground state among collinear orders", "method": {"name": "r²SCAN", "program": "dft", "known_error": "On metals with no moment on V to Ni or in an f shell in our tests, it told rightly whether a magnet has a net moment or is an antiferromagnet in 4 of 7, gave moments to 7 of 18 that have no magnetic order, and made weak magnets' moments several times too large. Its competing phases and elements may have used one too. Put on one zero, their energies agreed within 0.13 meV per atom in nine of ten, but about one magnetic run in fifty ended in another state."}, "notes": ["The moments are spins alone, and a site's is that within a sphere whose radius is about 0.4 of its atom's shortest bond.", "The values with spin–orbit coupling rest on a further run, with no atom moved and the spins started along c. All the others leave it out.", "A real form can lie above another if it is made at high pressure or temperature. DFT can also misrank two forms, as r²SCAN puts rutile above anatase, and hcp Co above bcc."], "caution": "Some of these results are doubtful; see the notes after them.", "values": {"magnetic_order": "ferromagnetic", "kind_of_order_is_decided_in_this_method": true, "net_moment_μB_per_formula_unit": 0.3, "magnetisation_T": 0.041, "site_moments_μB": {"La": 0.14}, "spin_polarisation_at_fermi_level_percent": -22, "with_spin_orbit": {"net_spin_moment_μB_per_formula_unit": 0.2}, "without_it_on_the_same_k_points": {"net_spin_moment_μB_per_formula_unit": 0.2}, "list_of_orders": [{"order": "parallel spins", "energy_meV_per_magnetic_atom": 0}, {"order": "no moments", "energy_meV_per_magnetic_atom": 5.5}]}, "structure": {"cell": {"a": 5.012, "c": 7.811}, "sites": [["La", "2a", 0, 0, 0], ["Cd", "2c", "1/3", "2/3", 0.25], ["Tl", "2d", "1/3", "2/3", 0.75]], "relaxed_in": "r²SCAN", "starting_structure": "a calculated one from the Materials Project"}, "ground_state": {"method": "r²SCAN", "program": "dft", "energy_above_hull_meV_per_atom": 57}, "notes_on_the_results": {"notes": ["By their coarse meshes of k-points, the list's energies can be several meV off.", "The polarisation is averaged over about 0.1 eV, and is negative since it favours the minority spin.", "The crystal lies 57 meV per atom above another structure of this formula, one from OQMD in space group P6_3mc.", "DFT often gives a metal weak moments that the real one lacks, so this one's may not be real.", "This is the lowest state found from six collinear starts. The list's distances and energies, per La, are from rougher runs with fewer k-points, on the structure relaxed from parallel spins. With the two compared states relaxed and with the full k-points, the best other state lies 13.0 meV per La higher.", "Its states at the Fermi level have no value with spin–orbit coupling, since the ground state and the further runs with it and without it don't all have the same net moment, which may or may not be the coupling's doing."]}}